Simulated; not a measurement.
{"formula": "AgCuPSe4", "space_group": "I-4", "property": "surface energy and work function", "of": {"face": "(1 0 1)", "terminations": ["Se, with Ag at 0.55 Å beneath it as cut", "Se, with Cu at 0.39 Å beneath it as cut"]}, "method": {"name": "r²SCAN+rVV10 on a slab", "program": "dft", "known_error": "In our r²SCAN tests, work functions were 0.2 eV too low on average and up to 0.7 (37 faces of 16 crystals), and five elements' mean surface energies within 21% of measurement; compounds' are untested."}, "notes": ["The surface stress is rough: in our test on one face of a metal, it went from 0.8 to 1.9 N/m with the mesh and the thickness.", "The cut breaks 3.0 Ag–Se (2.61 Å) and 3.0 Cu–Se (2.36 Å) bonds per nm², for the two new faces together.", "The slab's two sides differ, so its energy and stress are their means, and any pair of numbers is in the order of the terminations.", "The slab is bare and stoichiometric. A learned potential (PET-OMat) chose its cut and starting positions, from which r²SCAN+rVV10 relaxed it, with its middle held. A reconstruction may have been missed, and no other thickness was tried."], "caution": "Some of these results are doubtful; see the notes after them.", "values": {"mean_surface_energy_J_per_m2": 0.32, "work_function_eV": [5.56, 5.58], "mean_tensile_surface_stress_averaged_over_directions_N_per_m": -0.1, "outer_atoms_move_out_from_slab_middle_A": [{"Se": 0.03}, {"Se": 0.11}]}, "structure": {"cell": {"a": 6.094, "c": 9.164}, "sites": [["Ag", "2a", 0, 0, 0], ["Cu", "2b", 0, 0, 0.5], ["P", "2c", 0, 0.5, 0.25], ["Se", "8g", 0.2092, 0.2585, 0.3672]], "relaxed_in": "r²SCAN+rVV10", "starting_structure": "a calculated one from the Alexandria database", "slab": {"atoms": 21, "thickness_A": 15.2, "surface_cell": {"a": 6.09, "b": 6.29, "gamma": 119.0}}}, "ground_state": {"method": "r²SCAN+rVV10", "program": "dft", "energy_above_hull_meV_per_atom": 45, "magnetic_order": "none"}, "notes_on_the_results": {"notes": ["Relaxing moves Ag atoms by up to 1.0 Å, so the values are of a face that has rearranged, and may no longer end as it was cut.", "The atoms of so soft a crystal can stay where the learned potential left them, with forces under the limit, so the outer atoms' moves are unsure.", "Another cut of this face gives 0.35 J/m², as the mean of its two sides."]}, "run_times": {"this_property": ["The learned potential PET-OMat, first guess at the structure, which DFT may not use (7 atoms): 10 s on 4 vCPUs (Intel Xeon).", "The learned potential PET-OMat, screening and relaxations of candidate slabs, 3 runs (at most 96 atoms): from 70 s (1 face) to 4.7 min (13 faces) on 16 vCPUs, summing to 7.1 min.", "r²SCAN+rVV10 relaxation in a fixed cell, 6 runs (cell with vacuum): from 57 s (21 atoms, 36 k-points, 9 steps) to 3.5 min (42 atoms, 24 k-points, 10 steps) on 16 vCPUs (AMD EPYC), summing to 12 min.", "r²SCAN+rVV10 single point, 11 runs: from 33 s (7 atoms, 1,053 k-points) to 2.0 min (42 atoms, 45 k-points, cell with vacuum) on 16 vCPUs (AMD EPYC), summing to 13 min.", "Together these used 8.7 vCPU-hours.", "These runs were for 6 cuts of its faces together."]}}